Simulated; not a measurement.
{"formula": "K3HgNi2F9", "space_group": "P-3m1", "property": "effective masses", "method": {"name": "r²SCAN+U without spin–orbit coupling or phonons, as the bare bands' conductivity masses, averaged over each edge's carriers at 300 K", "program": "The DFT code and BoltzTraP2 26.3.1"}, "notes": ["A carrier's mass is the harmonic mean over directions.", "The distance to the next band is the least at one k-point, among the states within 0.1 eV of the edge.", "Spin–orbit coupling on its heavy atoms can change the masses markedly.", "The moments are held in their order, which a real crystal may have lost at 300 K. Another order, even of nearly the same energy, can halve or double a heavy mass.", "These masses can depend strongly on the U, and with the same U two codes differed by a quarter in one of our tests. Real carriers in such a crystal may hop as small polarons, which are left out.", "The remaining notes are on the crystal's structure and ground state.", "In our tests on five chlorides and bromides, the gap in r²SCAN with a U was up to 1.5 eV too narrow. We have tested no fluoride, whose gap may be several eV too narrow.", "r²SCAN+U can choose the wrong magnetic order, or give one to a crystal that really has none."], "caution": "Some of these results are doubtful; see the notes after them.", "structure": {"cell": {"a": 5.848, "c": 7.369}, "sites": [["K", "1a", 0, 0, 0], ["K", "2d", "1/3", "2/3", 0.3155], ["Hg", "1b", 0, 0, 0.5], ["Ni", "2d", "1/3", "2/3", 0.8484], ["F", "3e", 0.5, 0, 0], ["F", "6i", 0.175, 0.825, 0.6902]], "relaxed_in": "r²SCAN+U (U = 2.4 eV on Ni)", "starting_structure": "a calculated one from the Alexandria database"}, "values": {"electron_mass_mₑ": 0.74, "electron_masses_by_direction_mₑ": {"in the ab plane": 0.72, "along c": 0.8}, "electron_density_of_states_mass_mₑ": 0.72, "effective_density_of_conduction_states_at_300_K_per_cm3": 1.5e+19, "conduction_bottom_at": "Γ", "distance_to_the_next_conduction_band_of_its_spin_eV": 1.9, "hole_mass_mₑ": 4.6, "hole_masses_by_direction_mₑ": {"in the ab plane": 4.6, "along c": 4.6}, "hole_density_of_states_mass_mₑ": 9.7, "effective_density_of_valence_states_at_300_K_per_cm3": 7.6e+20, "valence_top_at": "K", "distance_to_the_next_valence_band_of_its_spin_eV": 0.0}, "ground_state": {"method": "r²SCAN+U", "program": "dft", "energy_above_hull_meV_per_atom": 24, "magnetic_order": "antiferromagnetic"}, "notes_on_the_results": {"notes": ["HSE06 puts the valence top at M, so the holes' masses may differ from these."], "on_the_method": {"known_error": "We have no test on magnets or on bands as narrow as its holes', whose masses depend strongly on the functional and the U, and whose real carriers often hop as small polarons."}}, "run_times": {"this_property": ["r²SCAN+U single point with band energies, 5 runs (15 atoms, 240 k-points, spin-polarised): from 22 s (bands at 38 k-points) to 89 s (bands at 320 k-points) on 16 vCPUs, summing to 4.4 min.", "BoltzTraP2, band interpolation and Boltzmann transport (15 atoms, 12 bands, 490 irreducible k-points): 6 s on 4 vCPUs (AMD EPYC).", "Together these used 71 vCPU-minutes."]}}